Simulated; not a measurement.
{"formula": "PrHBrCl", "space_group": "R3m", "property": "band gap", "method": {"name": "HSE06, without phonons or spin–orbit coupling", "program": "our DFT code"}, "notes": ["Real 4f levels can lie within the gap, and absorb light below it.", "Coordinates of k are in the reciprocal axes of the conventional cell.", "The remaining notes are on the crystal's structure and ground state.", "Pr is calculated as trivalent, with its 4f electrons held in the core, so their moment and levels are left out. Its PAW file is pslibrary's, regenerated with an added f projector that was set by agreement with VASP."], "structure": {"cell": {"a": 3.988, "c": 20.241}, "sites": [["Pr", "3a", 0, 0, 0], ["H", "3a", 0, 0, 0.3343], ["Br", "3a", 0, 0, 0.7643], ["Cl", "3a", 0, 0, 0.5795]], "relaxed_in": "r²SCAN+rVV10", "starting_structure": "a calculated one from the Alexandria database"}, "values": {"band_gap_eV": 4.95, "gap_type": "direct", "valence_top_at": "zone-boundary point k = (0, 0, 1.5)", "conduction_bottom_at": "zone-boundary point k = (0, 0, 1.5)", "least_direct_gap_eV": 4.95}, "ground_state": {"method": "r²SCAN+rVV10", "program": "our DFT code", "energy_above_hull_meV_per_atom": 1, "band_gap_eV": 4.34, "magnetic_order_without_4f_moments": "none"}, "notes_on_the_results": {"on_the_method": {"known_error": "In our tests on ten ionic halides to which it gave 4 to 6 eV, HSE06 was 1.1 to 2.6 eV narrower than the measured band gap."}}, "run_times": {"this_property": ["Our DFT code, HSE06 single point with band energies (4 atoms, 64 k-points, bands at 2 k-points): 18 s on 16 vCPUs (Intel Xeon)."]}}